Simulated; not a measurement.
{"title": "Diffusion of Be through Ti₅Si₃, by Ti vacancies", "series": ["Be in silicides, on a metal's site", "Guests in Ti₅Si₃, on the Ti site"], "method": "Plane-wave PAW DFT in our DFT code, in a neutral periodic cell of the ideal crystal, of fixed size, at 0 K, with no zero-point energy or spin–orbit coupling. The learned potential PET-OMat-S 1.0 proposed starting structures, and gives none of the values. r²SCAN relaxed them with quicker settings: a 2×2×2 k-mesh, a smearing of 0.2 eV, coarser grids, larger cores for a host's late metals, and plane waves that fade out around 390 eV. r²SCAN's energies are single points at those structures, on a 5×5×5 mesh (interpolated from a coarser one) with that cutoff at 390 eV and a search for lower electronic and magnetic states, and are extrapolated from a smearing of 0.1 eV to none. PBEsol, RPBE and optB86b-vdW gave single points on the coarse mesh, with spin only where r²SCAN has moments and with those structures stretched to each one's own lattice, and take r²SCAN's correction for the mesh.", "search": "The potential found 26 forms and tried 146 paths between them. r²SCAN then made 18 relaxations, screened the saddles that could matter by single points, and made 11 climbing-image elastic bands, from bent starts. No saddle's vibrations were calculated. The search allows one vacancy, within 5.7 Å of the guest, and at most one host atom on a wrong site, so it leaves out clusters of vacancies. This is diffusion through the perfect lattice, while in a real film grain boundaries are often much faster.", "definitions": "The migration barrier is the highest saddle of the lowest path found on which the guest can travel without end, over the defect's lowest form. The pair has to travel as a whole, so the vacancy must also get round the guest, or leave it and come back. A binding energy is positive where the two attract. The activation energies are the highest saddle over the lone guest on its site, with and without the cost of making the vacancy, and hold at low temperature while few guests are paired. But where a vacancy costs less than the binding energy, most guests on these sites are paired in equilibrium, so the one with equilibrium vacancies counts from the pair, and equals the migration barrier. Clusters aren't allowed for. A guest that prefers another sort of site has to pay that difference too. A removed host atom goes to a reservoir at either of two limits. Each is where the host meets that pure element (hexagonal close-packed Ti; diamond-cubic Si) or, if that comes first, where the other element's vacancies cost nothing. Each method has its own limits, which are named as in r²SCAN. These are outer bounds, which ignore antisites, the host's other compounds and any that the guest would form. A relaxation volume is by how much the defect would swell the crystal at a fixed shape (which the bulk modulus also assumes), and directions are on the conventional cell's three axes.", "known_errors": "Against measurements, the main method's activation energies with equilibrium vacancies, taken at a pure element's chemical potential or midway between the two and not at these records' narrower limits, were 51% off on average (2.25 eV, and at worst 101% too high, for Mo in MoSi₂) for 10 cases in TiC, ZrC, NbC, NiAl, MoSi₂, TiSi₂, CoSi₂ and TiN, and 9 were too high. That misses our mark for the values. The other functionals erred alike. The cell's size and the search's limits explain a part. The rest, which wasn't tested, is probably that real samples are off stoichiometry, and diffuse by clusters of defects or along boundaries. So diffusion in a real film may be many decades faster. The barrier wasn't checked apart from the other terms. In tests, a final mesh 1.6 times as dense moved 9 barriers by 0.01 eV on average (0.4% of their size, and 0.03 eV at most), and 21 vacancies' formation energies by 0.03 eV on average (1.4% of their size, and 0.13 eV at most). Cells of twice the size moved 14 barriers by 0.09 eV on average (3.0% of their size, and 0.39 eV at most), and 12 vacancies' formation energies by 0.07 eV on average (2.3% of their size, and 0.29 eV at most). VASP in our DFT code's place moved 7 barriers by 0.01 eV on average (0.3% of their size, and 0.02 eV at most), and 4 vacancies' formation energies by 0.01 eV on average (0.3% of their size, and 0.02 eV at most). The search can miss a lower path or form. Of 53 routes that a test searched again, twice as hard and with other potentials, 4 ended with a saddle or a resting form over 0.1 eV lower, and 2 with one that much higher, by up to 23% of the barrier. Binding energies are less sure in proportion. The denser mesh moved 7 of them by 0.03 eV on average (9% of their size, and 0.06 eV at most), and the larger cells moved 10 by 0.04 eV (10%, and 0.14 eV at most).", "doubts": ["Some of these results are doubtful; see the notes after them."], "host": {"name": "Ti₅Si₃", "structure": "Mn₅Si₃ type", "space_group": "P6_3/mcm (193)", "r²SCAN lattice constants, Å": [7.444, 7.444, 5.113], "r²SCAN bulk modulus, GPa": 148, "supercell": "144 sites, at least 12.89 Å from their images", "formation energy, eV per atom": {"r²SCAN": -0.81, "PBEsol": -0.84, "RPBE": -0.75, "optB86b-vdW": -0.78}, "r²SCAN chemical potentials, in eV from the pure elements'": {"Ti-rich": {"Ti": 0.0, "Si": -2.17}, "Si-rich": {"Ti": -1.3, "Si": 0.0}}}, "values": {"migration barrier, eV": {"r²SCAN": 2.51, "PBEsol": 2.47, "RPBE": 2.34, "optB86b-vdW": 2.39}, "vacancy's formation energy, eV": {"against pure Ti": {"r²SCAN": 2.87, "PBEsol": 3.0, "RPBE": 2.67, "optB86b-vdW": 2.82}, "Ti-rich": {"r²SCAN": 2.87, "PBEsol": 3.0, "RPBE": 2.67, "optB86b-vdW": 2.82}, "Si-rich": {"r²SCAN": 1.56, "PBEsol": 1.66, "RPBE": 1.47, "optB86b-vdW": 1.58}}, "activation energy with equilibrium vacancies, eV": {"Ti-rich": {"r²SCAN": 5.3, "PBEsol": 5.4, "RPBE": 4.94, "optB86b-vdW": 5.14}, "Si-rich": {"r²SCAN": 3.99, "PBEsol": 4.05, "RPBE": 3.74, "optB86b-vdW": 3.9}}, "binding energy of the lowest pair, eV": {"r²SCAN": 0.08, "PBEsol": 0.08, "RPBE": 0.07, "optB86b-vdW": 0.08}, "activation energy at a fixed concentration of vacancies, eV": {"r²SCAN": 2.43, "PBEsol": 2.39, "RPBE": 2.27, "optB86b-vdW": 2.31}, "the path's highest hop that moves the guest": {"in which": "the guest moves 3.17 Å", "its top over the lowest pair, eV": {"r²SCAN": 1.18, "PBEsol": 1.28, "RPBE": 1.09, "optB86b-vdW": 1.14}}, "directions": "That barrier is for travel along [0 0 1] or any equivalent. A vacancy that goes further than 5.7 Å from the guest wasn't tried, and might open more directions at that barrier.", "migration barrier in all three dimensions (an upper bound), eV": {"r²SCAN": 2.91, "PBEsol": 2.79, "RPBE": 2.61, "optB86b-vdW": 2.73}, "agreement": "r²SCAN, PBEsol, RPBE and optB86b-vdW put the migration barrier from 2.34 to 2.51 eV, a spread of 7% of r²SCAN's value."}, "rates": {"about": "Each is log₁₀ of a rate in s⁻¹, as ν exp(−E/kT) with that functional's energy. ν is 4.3 THz, the frequency in a sine-shaped well of the limiting hop's r²SCAN height, length and mass. That leaves out the entropy and the number of equivalent hops, which can add two or more decades, and an error of 0.1 eV is 0.75 decades at 400 °C.", "one pair's passages over the highest saddle": {"100 °C": {"r²SCAN": -21.2, "PBEsol": -20.8, "RPBE": -19.0, "optB86b-vdW": -19.6}, "400 °C": {"r²SCAN": -6.1, "PBEsol": -5.9, "RPBE": -4.9, "optB86b-vdW": -5.3}, "800 °C": {"r²SCAN": 0.9, "PBEsol": 1.0, "RPBE": 1.6, "optB86b-vdW": 1.4}}}, "the lowest form, in r²SCAN": {"form": "The guest is on a site of Ti, 0.05 Å from its centre. Empty site: Ti (5.0 Å from the guest).", "guest's nearest atoms' distances, Å": {"Ti": [2.51, 2.51, 3.06, 3.07, 3.12, 3.14, 3.15, 3.16], "Si": [2.56, 2.58, 2.58, 2.6, 2.62, 2.62]}, "guest's moment, μB": 0.0, "relaxation volume, Å³": -12.8, "atoms around the guest (x y z from it, Å)": "Ti -0.04 -0.04 -2.51; Ti -0.02 -0.04 2.51; Si 0.76 2.10 1.26; Si -0.83 2.10 -1.25; Si 2.20 -0.44 -1.28; Si 1.43 -1.79 1.23; Si -2.27 -0.41 1.25; Si -1.48 -1.78 -1.24; Ti 1.82 2.11 -1.28; Ti 2.75 0.50 1.29; Ti -1.89 2.11 1.29; Ti 0.88 -2.73 -1.27; Ti -2.83 0.51 -1.28; Ti -0.96 -2.72 1.29"}, "the highest saddle, in r²SCAN": {"on a hop in which": "an atom of Ti moves 3.23 Å", "that atom's nearest atoms' distances, Å": {"Si": [2.49, 2.49], "Ti": [2.75, 2.76], "Be": [3.17]}, "guest's nearest atoms' distances, Å": {"Si": [2.44, 2.44, 2.57, 2.58, 2.89, 2.9], "Ti": [2.52, 2.52, 2.95, 2.96, 3.13, 3.13, 3.17]}, "guest's moment, μB": 0.01, "relaxation volume, Å³": -5.0, "atoms around the guest (x y z from it, Å)": "Si 1.25 -1.65 1.30; Si 2.05 -0.25 -1.30; Ti -0.21 0.18 2.50; Ti -0.26 0.10 -2.50; Si -1.63 -1.62 -1.16; Si 0.60 2.23 1.16; Si -2.45 -0.39 1.48; Si -0.89 2.32 -1.49; Ti 0.74 -2.56 -1.26; Ti 2.60 0.64 1.26; Ti -1.11 -2.62 1.31; Ti 1.71 2.28 -1.31; Ti -2.74 1.59 0.00"}, "path": {"about": "Energies here are r²SCAN's with the quicker settings, over form A, which is the lowest with the final ones. These hops can be repeated without end, and each round advances the guest by 2.56 Å along [0 0 1] on average.", "forms": {"A": {"energy, eV": 0.0, "form": "The guest is on a site of Ti, 0.05 Å from its centre. Empty site: Ti (5.0 Å from the guest)."}, "B": {"energy, eV": 0.57, "form": "The guest is on a site of Ti, 0.09 Å from its centre. Empty site: Ti (3.1 Å from the guest)."}, "C": {"energy, eV": 0.63, "form": "The guest is on a site of Ti, 0.08 Å from its centre. Empty site: Ti (3.2 Å from the guest)."}}, "hops": [{"from": "B", "to": "B", "in which": "an atom of Ti moves 2.3 Å", "top, eV": 1.99}, {"from": "B", "to": "C", "in which": "the guest moves 3.17 Å", "top, eV": 1.21}, {"from": "C", "to": "C", "in which": "an atom of Ti moves 3.23 Å", "top, eV": 2.57}, {"from": "C", "to": "B", "in which": "the guest moves 3.17 Å", "top, eV": 1.21}]}, "notes_on_the_results": {"doubts": ["A host atom's hop limits the path, and atoms can take wrong sites well under its top. Cycles with two host atoms on wrong sites weren't tried, so the barrier is an upper bound."]}, "run_times": ["r²SCAN relaxation of the perfect supercell, in our DFT code (144 atoms): 132 s on 16 vCPUs (AMD EPYC).", "r²SCAN single points at the full cutoff, on the fine mesh with a search for lower electronic states, and on the coarse mesh, in our DFT code, 2 runs (143 to 144 atoms): 1,320 to 3,251 s each on 32 vCPUs (AMD EPYC).", "single points in PBEsol, RPBE, optB86b-vdW, in our DFT code, 2 runs (143 to 144 atoms): 230 to 1,981 s each on 8 vCPUs (AMD EPYC).", "relaxations of a reference crystal or molecule in each functional, in our DFT code, 8 runs (2 to 16 atoms): 5 to 34 s each on 8 vCPUs (AMD EPYC).", "a search for forms and paths with the learned potential PET-OMat-S 1.0, which only proposes structures (143 atoms): 1,112 s on 8 vCPUs (Intel Xeon).", "a stretch of the search for the lowest path, which is many r²SCAN relaxations and elastic bands, in our DFT code (143 atoms): 309 s on one H100.", "r²SCAN single points at the full cutoff, on the fine mesh with a search for lower electronic states, and on the coarse mesh, in our DFT code, 7 runs (143 to 144 atoms): 70 to 175 s each on one H100.", "single points in PBEsol, RPBE, optB86b-vdW, in our DFT code, 2 runs (143 to 144 atoms): 33 to 191 s each on one H100.", "a search for single sites' forms with the learned potential PET-OMat-S 1.0, which only proposes structures, 2 runs (143 to 144 atoms): 107 to 348 s each on 4 vCPUs (AMD EPYC).", "r²SCAN relaxations of one site, in our DFT code, 2 runs (143 to 144 atoms): 861 to 1,267 s each on 8 vCPUs (AMD EPYC, Intel Xeon Platinum 8375C)."]}